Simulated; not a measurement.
{"formula": "Sn2TeSe3", "space_group": "Pm", "property": "lattice thermal conductivity", "of": {"temperature_K": 300}, "method": {"name": "the phonons' Boltzmann equation with three-phonon, four-phonon and isotope scattering, and wave-like tunnelling between branches, on forces from r²SCAN+rVV10", "program": "The DFT code, phono3py 4.13 and FourPhonon 1.3, with our own scripts for the force constants", "known_error": "In our test of r²SCAN+rVV10 near 300 K on 14 crystals of layers or chains, and none of molecules, it was typically a factor of 1.4 from the measured value, and mostly too high."}, "notes": ["Te and Se are ordered here on sites with like surroundings, over which a real sample may mix them at random. The conductivity is the ordered model's. Scattering by disorder is left out, so the disordered alloy's may be several times lower, above all where it mixes unlike masses.", "The conductivity is a mean over directions, for the perfect lattice as it is at 0 K, whether or not that survives to this temperature.", "The force constants were fitted to the forces in 244 randomly displaced supercells, without the long-range forces of Born charges, for which the crystal's gap in r²SCAN+rVV10 is too narrow.", "Across weak bonds the value is the least sure: in three layered crystals, other random supercells moved it by 11 to 24%, and the ratio of the best direction to the worst by up to 37%.", "The strongest bonds set the cubic forces' share, which says little of a loosely held atom.", "The carriers' medians are weighted by the heat that each mode carries, and that of the free path needn't be the product of the other two. These medians follow whichever modes still carry the heat, so more scattering can raise them.", "The carriers' speed along a direction is only its part that way, and the figures that name no direction are of the mean.", "Branches are counted from the lowest at each wavevector.", "The phonons' mesh has 2,057 wavevectors, and a listed mode's share of the heat is that of all its equivalent wavevectors together. The modes nearest Γ also stand for the longer waves that the mesh misses, so their shares, and those of the lowest frequencies, depend on the mesh.", "Tunnelling between branches is in the conductivity, and is left out of the shares of the heat and of the medians.", "An element's sites are numbered in the order in which the structure lists them.", "Wavevectors q are in the reciprocal axes of the conventional cell.", "The values leave out spin–orbit coupling."], "caution": "The crystal's structure or ground state is in some doubt; see the notes after the results.", "structure": {"cell": {"a": 6.366, "b": 3.909, "c": 6.744, "beta": 90.17}, "sites": [["Sn", "1a", 0, 0, 0], ["Sn", "1b", 0.0086, 0.5, 0.5063], ["Te", "1a", 0.7233, 0, 0.3393], ["Se", "1a", 0.2522, 0, 0.6741], ["Se", "1b", 0.2475, 0.5, 0.1677], ["Se", "1b", 0.7596, 0.5, 0.832]], "relaxed_in": "r²SCAN+rVV10", "starting_structure": "a calculated one from the Open Quantum Materials Database"}, "values": {"conductivity_W_per_m_K": 4.2, "conductivity_by_axis_W_per_m_K": {"a": 0.97, "b": 5.7, "c": 5.9}, "isotopically_pure_conductivity_W_per_m_K": 4.2, "conductivity_in_100_nm_grains_W_per_m_K": 2.9, "conductivity_by_axis_within_one_100_nm_grain_W_per_m_K": {"a": 0.51, "b": 4.1, "c": 4.0}, "frequency_below_which_heat_is_carried_in_100_nm_grains_cm-1": {"50%": 55, "90%": 99}, "percent_of_heat_by_the_lowest_three_branches_in_100_nm_grains": 57, "lattice_thermal_diffusivity_mm2_per_s": 2.9, "isochoric_heat_capacity_MJ_per_m3_K": 1.43, "heat_carriers": {"median_free_path_nm": 27, "median_speed_km_per_s": 2.1, "median_lifetime_ps": 11, "percent_of_heat_capacity_that_carries_half_the_heat": 2.7}, "heat_carriers_along_the_best_direction": {"median_speed_km_per_s": 1.9, "median_lifetime_ps": 11, "percent_of_heat_capacity_that_carries_half_the_heat": 1.4}, "heat_carriers_along_the_worst_direction": {"median_speed_km_per_s": 1.1, "median_lifetime_ps": 51, "percent_of_heat_capacity_that_carries_half_the_heat": 0.17}, "frequency_below_which_heat_is_carried_cm-1": {"50%": 42, "90%": 90}, "percent_of_heat_by_frequency_cm-1": {"0 to 20": 17, "20 to 40": 30, "40 to 60": 19, "60 to 80": 18, "80 to 100": 10, "100 to 120": 3, "over 120": 4}, "percent_of_heat_by_branch": {"1": 14, "2": 21, "3": 32, "4": 16, "5": 9, "6": 2, "7 to 18": 6}, "modes_that_carry_the_most_heat": [{"branch": 3, "at": "q = (0, 0, 1/11)", "equivalent_wavevectors": 2, "frequency_cm-1": 18, "speed_km_per_s": 4.0, "lifetime_ps": 110, "percent_of_heat": 1.9}, {"branch": 3, "at": "q = (1/11, 0, 1/11)", "equivalent_wavevectors": 2, "frequency_cm-1": 19, "speed_km_per_s": 3.6, "lifetime_ps": 140, "percent_of_heat": 1.8}, {"branch": 3, "at": "q = (1/11, 1/17, −1/11)", "equivalent_wavevectors": 4, "frequency_cm-1": 28, "speed_km_per_s": 3.8, "lifetime_ps": 62, "percent_of_heat": 1.5}, {"branch": 3, "at": "q = (1/11, 1/17, 0)", "equivalent_wavevectors": 4, "frequency_cm-1": 22, "speed_km_per_s": 3.6, "lifetime_ps": 58, "percent_of_heat": 1.5}, {"branch": 3, "at": "q = (0, 1/17, 1/11)", "equivalent_wavevectors": 4, "frequency_cm-1": 27, "speed_km_per_s": 3.9, "lifetime_ps": 50, "percent_of_heat": 1.5}, {"branch": 3, "at": "q = (0, 1/17, 0)", "equivalent_wavevectors": 2, "frequency_cm-1": 20, "speed_km_per_s": 3.9, "lifetime_ps": 81, "percent_of_heat": 1.4}, {"branch": 3, "at": "q = (1/11, 0, 0)", "equivalent_wavevectors": 2, "frequency_cm-1": 10, "speed_km_per_s": 1.9, "lifetime_ps": 340, "percent_of_heat": 1.3}, {"branch": 2, "at": "q = (1/11, 1/17, 0)", "equivalent_wavevectors": 4, "frequency_cm-1": 12, "speed_km_per_s": 2.2, "lifetime_ps": 92, "percent_of_heat": 0.9}], "heat_capacity_weighted_anharmonic_linewidth_percent_of_frequency": 2.0, "cubic_forces_at_classical_thermal_displacements_percent_of_harmonic": 18, "four_phonon_percent_of_heat_carrying_phonons_scattering": 5, "tunnelling_percent_of_conductivity": 2}, "ground_state": {"method": "r²SCAN+rVV10", "program": "dft", "energy_above_hull_meV_per_atom": 31, "magnetic_order": "none"}, "notes_on_the_results": {"notes": ["The conductivity would be 5% higher without four-phonon scattering, and 4% lower in the relaxation-time approximation.", "Our own correction for the longest sound waves, which phono3py's mesh samples poorly, gives 7% of the conductivity.", "The grains' walls are taken to scatter every phonon. The conductivity in grains includes 0.11 W/(m K) of tunnelling, which was calculated again with the walls' scattering added to the modes' widths. The values by axis within one grain include tunnelling.", "By the fitted force constants, the lowest optical mode at Γ is 58 cm⁻¹, with 59% of its kinetic energy on Sn (30% on Sn1 and 29% on Sn2), 25% on Se and 15% on Te; and the lowest mode of the waves that double the cell, at q = (1/2, 0, 0), is 22 cm⁻¹, moving the atoms mostly along b, with 43% of its kinetic energy on Sn (22% on Sn2 and 21% on Sn1), 38% on Se (14% on Se1 and 13% on Se3) and 18% on Te. Under 40 cm⁻¹ the fit can be off by tens of cm⁻¹, and can hide a weak instability. A mode can be low because its atoms are heavy, so these shares needn't show which atom is held most loosely.", "A separate calculation of its harmonic spectrum, by frozen waves, found no imaginary mode at its own wavevectors.", "The remaining notes are on the crystal's structure and ground state.", "In r²SCAN+rVV10, a gap as narrow as this crystal's is often half the real one, or less."]}, "run_times": {"this_property": ["Drawing of randomly displaced supercells: 2 s on 4 vCPUs (AMD EPYC).", "r²SCAN+rVV10 single point, 248 runs: from 11 s (18 atoms, 42 k-points) to 46 s (30 atoms, 4×4×4 k-mesh) on 16 vCPUs (AMD EPYC), summing to 77 min.", "phono3py and FourPhonon, phonon Boltzmann transport with three-phonon scattering and randomly sampled four-phonon processes, after a fit of force constants to given forces (6 atoms, 2,057 three-phonon q-points): 5.6 min on 16 vCPUs (AMD EPYC).", "Together these used 22 vCPU-hours."]}}